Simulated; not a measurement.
{"formula": "KTaTeO6", "space_group": "P-31c", "property": "spin–orbit splittings at the band edges", "method": {"name": "r²SCAN with spin–orbit coupling", "program": "dft", "known_error": "In our tests on 11 semiconductors with no atom heavier than tellurium, r²SCAN's split-off energies were typically 5% under the measured ones (in Carrier and Wei, arXiv:cond-mat/0403409), while its gaps are usually too narrow, and its spin splittings have had only one test against measurement (Sakano et al., arXiv:1205.3005)."}, "notes": ["The bands, and so the gap, were made self-consistent with spin–orbit coupling, with no atom moved.", "The crystal has an inversion, which with time reversal keeps every level twofold, so no band's spins are split.", "The remaining notes are on the crystal's structure and ground state.", "In a wide-gap oxide of Ti, V, Nb, Ta, Mo or W, the gap in r²SCAN is typically 0 to 15% below the measured edge of absorption, by our tests."], "structure": {"cell": {"a": 5.299, "c": 11.757}, "sites": [["K", "2b", 0, 0, 0], ["Ta", "2c", "1/3", "2/3", 0.25], ["Te", "2d", "2/3", "1/3", 0.25], ["O", "12i", 0.0088, 0.395, 0.6573]], "relaxed_in": "r²SCAN", "starting_structure": "a calculated one from the Alexandria database"}, "values": {"r²SCAN_gap_without_the_coupling_eV": 3.03, "r²SCAN_gap_with_the_coupling_eV": 3.03, "valence_top_at": "M", "conduction_bottom_at": "Γ", "valence_spin_splitting_meV": 0, "valence_spin_splitting_coefficient_α_eV_Å": 0, "conduction_spin_splitting_meV": 0, "conduction_spin_splitting_coefficient_α_eV_Å": 0}, "ground_state": {"method": "r²SCAN", "program": "dft", "energy_above_hull_meV_per_atom": 62, "magnetic_order": "none"}, "notes_on_the_results": {"notes": ["Without the coupling, neither edge is a threefold level that lies clear of the other bands, so no split-off energy is given.", "The remaining notes are on the crystal's structure and ground state.", "The crystal lies 62 meV per atom above another structure of this formula, one built by analogy with a form of KTaWO₆, in space group Ima2."]}, "run_times": {"this_property": ["r²SCAN+SOC single point with band energies (18 atoms, 48 k-points, with a search for the band edges over many further k-points): 16 s on 16 vCPUs (AMD EPYC)."]}}